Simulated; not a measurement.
{"formula": "Rb2BaCr3F12", "space_group": "R-3m", "property": "magnetic ordering temperature, exchange couplings and magnons", "method": {"name": "r²SCAN linear response, with a classical Monte Carlo", "program": "The DFT code and UppASD 6.0.2"}, "notes": ["These values belong to the calculated collinear order, which may well not be the real one, and another order would have others.", "The spins are turned slightly, with all the electrons free to relax, and the energy is mapped on E = −Σ J e·e over pairs of unit vectors, so a positive J favours parallel spins.", "The response leaves out the U with which the crystal was relaxed.", "The Curie–Weiss temperature is much rougher than an ordering temperature, and can have the wrong sign where couplings compete.", "A coupling's neighbours are the number of such pairs that an atom of its first site has, on average.", "The remaining notes are on the crystal's structure and ground state.", "r²SCAN+U can choose the wrong magnetic order, or give one to a crystal that really has none."], "caution": "Some of these results are doubtful; see the notes after them.", "values": {"curie_temperature_K": 92, "mean_field_temperature_K": 180, "curie_weiss_temperature_K": 180, "model_keeps_the_order": true, "magnon_bandwidth_meV": 42, "spin_wave_stiffness_meV_Å2": 26, "exchange_stiffness_pJ_per_m": 0.36, "mean_spins_with_what_they_induce_μB": {"Cr": 3.33}, "chief_couplings": [{"pair": "Cr–Cr", "distance_Å": 3.78, "neighbours": 4, "J_meV": 10.0}, {"pair": "Cr–Cr", "distance_Å": 6.21, "neighbours": 4, "J_meV": 0.02}, {"pair": "Cr–Cr", "distance_Å": 6.55, "neighbours": 4, "J_meV": -0.36}, {"pair": "Cr–Cr", "distance_Å": 7.56, "neighbours": 4, "J_meV": 1.8}, {"pair": "Cr–Cr", "distance_Å": 7.56, "neighbours": 2, "J_meV": 0.0}]}, "structure": {"cell": {"a": 7.564, "c": 17.456}, "sites": [["Rb", "6c", 0, 0, 0.3868], ["Ba", "3a", 0, 0, 0], ["Cr", "9d", 0.5, 0, 0.5], ["F", "18h", 0.1242, 0.8758, 0.1477], ["F", "18h", 0.1457, 0.8543, 0.7253]], "relaxed_in": "r²SCAN+U (U = 1 eV on Cr)", "starting_structure": "a calculated one from the Alexandria database"}, "ground_state": {"method": "r²SCAN+U", "program": "dft", "energy_above_hull_meV_per_atom": 32, "magnetic_order": "ferromagnetic", "kind_of_order_is_decided_in_this_method": false}, "notes_on_the_results": {"notes": ["An oxide or a halide without a gap is often a false metal, whose couplings can be far from the real crystal's.", "In this calculation it is a metal.", "All of one atom's couplings add up to: Cr +46.5 meV. The model fades them out between 12 and 24 Å, and each sum is of the faded ones, though the chief couplings are given whole.", "In the model this order is stable against every small turn, so no spiral, canting or other order lies lower.", "In one direction its order has next to no stiffness, since its layers or chains are hardly coupled or since couplings cancel, and a lone layer or chain of such spins never quite orders. So the Monte Carlo's figure is only an estimate: the temperature at which the order spreads across the finite sample that was simulated, or across one of its layers. Whether and where the real crystal orders would depend on its anisotropy and on quantum fluctuations, which are left out.", "The magnons are from linear spin-wave theory without anisotropy. Their stiffness is the geometric mean of three principal values that run from 0.75 to 150 meV Å². The higher magnons would be broadened by the electrons' spin flips.", "The response is on a k-mesh of 343 points, with a smearing of 0.1 eV.", "A metal's distant couplings converge slowly. In our test on 142 metals of up to 16 atoms, by the force theorem, a k-mesh 1.5 times as fine, with the couplings faded out by 36 Å, changed the mean-field temperature by a median 1%. It changed those stiffnesses and magnon speeds that we would give as values by a median 3%, and one in ten by over 14%, and it reversed the order's stability against small turns in 9 of the metals.", "The remaining notes are on the crystal's structure and ground state.", "The lowest calculated mixture of competing phases rests on the fitted energy of Cr, with which that metal's compounds are usually off by 0.1 eV for each of its atoms, and seldom by over 0.3. Alloys and other metal-rich compounds of Cr are left out in r²SCAN+U, and one of them might lower the mixture.", "The magnetic order is undecided, since the lowest states are too close to rank with confidence.", "The ground state's Fermi level lies about 0.2 eV above a gap of about 2.2 eV, with 1 electron between them for every 18 atoms.", "The crystal comes out as a metal with its U, which suits insulators: a U favours moments, and an order of charges or orbitals that would open a gap can be missed."]}, "run_times": {"this_property": ["r²SCAN single point (18 atoms, 4×4×4 k-mesh, spin-polarised, light settings): 25 s on 4 vCPUs (Intel Xeon).", "r²SCAN single point with exchange couplings (18 atoms, 7×7×7 k-mesh, spin-polarised): 9.5 min on 8 vCPUs (Intel Xeon).", "UppASD, classical Heisenberg Monte Carlo temperature scan with the model's ground state and spin waves (3 spins and 909 couplings per cell, supercells of some thousands of spins): 5.2 min on 2 vCPUs (AMD EPYC).", "Together these used 88 vCPU-minutes."]}}